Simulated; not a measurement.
{"formula": "Mn5Rh6Al", "space_group": "Immm", "property": "magnetic ground state among collinear orders", "method": {"name": "r²SCAN", "program": "dft", "known_error": "On metals of V to Ni other than oxides and halides in our tests, it told rightly whether a magnet has a net moment or is an antiferromagnet in 82 of 96, made strong magnets' net moments 14% too large on average, and gave moments to 13 of 22 that have no magnetic order. Its competing phases and elements may have used any of our builds. Put on one zero, their energies agreed within 0.13 meV per atom in nine of ten, but about one magnetic run in fifty ended in another state."}, "notes": ["The moments are spins alone, and a site's is that within a sphere whose radius is about 0.4 of its atom's shortest bond.", "A label such as Mn1 counts that element's sites, in the structure's order.", "Plain r²SCAN's moments in the antiferromagnetic metals that we tested were about right where the measured ones are large, but 1 to 2 μB too high where those are about 2 μB or less. Plain r²SCAN also gives moments, small or large, to many metals that have no magnetic order.", "r²SCAN's large moments on Mn made several metals' volumes over 5% too large in our tests."], "caution": "Some of these results are doubtful; see the notes after them.", "structure": {"cell": {"a": 4.317, "b": 5.953, "c": 12.946}, "sites": [["Mn", "2a", 0, 0, 0], ["Mn", "4i", 0, 0, 0.331], ["Mn", "4j", 0.5, 0, 0.1661], ["Rh", "4h", 0, 0.242, 0.5], ["Rh", "8l", 0, 0.2536, 0.1644], ["Al", "2d", 0.5, 0, 0.5]], "relaxed_in": "r²SCAN", "starting_structure": "a calculated one from the Alexandria database"}, "values": {"magnetic_order": "antiferromagnetic", "kind_of_order_is_decided_in_this_method": true, "net_moment_μB_per_formula_unit": 0.0, "site_moments_μB": {"Mn1": [3.88, -3.88], "Mn2": [3.84, -3.84], "Mn3": [3.89, -3.89], "Rh1": [0.35, -0.35], "Rh2": [0.47, -0.47, 0.12, -0.12]}, "list_of_orders": [{"order": "spins opposed in none of the Mn1–Mn3 pairs at 3.01 Å, half of the Mn2–Mn3 pairs at 3.03 Å, none of the Mn3–Mn3 pairs at 4.25 Å and all at 4.28 Å", "energy_meV_per_magnetic_atom": -9.2}, {"order": "the ground state's order (spins opposed in none of the Mn1–Mn3 pairs at 3.01 Å, 1/4 of the Mn2–Mn3 pairs at 3.03 Å, none of the Mn3–Mn3 pairs at 4.25 Å and half at 4.28 Å)", "energy_meV_per_magnetic_atom": -5.1}, {"order": "spins opposed in none of the Mn1–Mn3 pairs at 3.01 Å, 3/4 of the Mn2–Mn3 pairs at 3.03 Å, none of the Mn3–Mn3 pairs at 4.25 Å and half at 4.28 Å", "energy_meV_per_magnetic_atom": -3.2}, {"order": "spins opposed in all of the Mn1–Mn3 pairs at 3.01 Å, 1/4 of the Mn2–Mn3 pairs at 3.03 Å, none of the Mn3–Mn3 pairs at 4.25 Å and half at 4.28 Å", "energy_meV_per_magnetic_atom": -2.1}, {"order": "parallel spins", "energy_meV_per_magnetic_atom": 0}]}, "ground_state": {"method": "r²SCAN", "program": "dft", "energy_above_hull_meV_per_atom": 1}, "notes_on_the_results": {"notes": ["By their coarse meshes of k-points, the list's energies can be several meV off.", "Spins are opposed in half of the Mn2–Mn3 pairs at 2.98 Å and in none at 3.04 Å.", "This is the lowest state found from 27 collinear starts. The list's distances and energies, per Mn, are from rougher runs with fewer k-points, on the structure relaxed from parallel spins. With the two compared states relaxed and with the full k-points, this state lies 18.3 meV per Mn below parallel spins. The order that is lowest in the list ends 3.2 meV per Mn above this one. The list leaves out further states, from −2.0 up.", "By our own fit to the orders' energies, the couplings compete. So a non-collinear order, which this search leaves out, may be lower.", "In its magnetic order, a distortion strains the crystal by up to 0.3%, which is averaged out in the structure that is given."]}}